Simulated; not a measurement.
{"formula": "CuFe2S3", "space_group": "Pnma", "property": "relaxed structure and ground state", "method": {"name": "BEEF-vdW", "program": "VASP 6.6.1", "in_general": "The crystal is relaxed with density functional theory in VASP, a plane-wave PAW code, using BEEF-vdW, a nonlocal van der Waals functional that was trained on molecules, solids and surfaces, with spin. DFT starts from a learned potential's guess (PET-MAD or PET-OMat) where that lies near the starting structure, and from the starting structure too where the guess goes far. A few collinear magnetic orders are tried wherever a moment survives, and the relaxation keeps the starting symmetry unless such an order lowers it. All this is at 0 K, for perfectly ordered crystals, without zero-point energy, spin–orbit coupling or a Hubbard U. VASP gives the energies, forces and stresses, and our own optimiser moves the atoms and the cell, with the stress corrected for the finite cutoff."}, "structure": {"cell": {"a": 6.291, "b": 11.111, "c": 6.46}, "sites": [["Cu", "4c", 0.1208, 0.25, 0.081], ["Fe", "8d", 0.133, 0.0853, 0.5823], ["S", "4c", 0.2538, 0.25, 0.4138], ["S", "8d", 0.2316, 0.5839, 0.4058]], "relaxed_in": "BEEF-vdW", "starting_structure": "a measured one from the Crystallography Open Database", "before_relaxation": {"space_group": "Pnma", "cell": {"a": 6.22, "b": 11.1, "c": 6.46}, "sites": [["Cu", "4c", 0.1227, 0.25, 0.0836], ["Fe", "8d", 0.1366, 0.0871, 0.5852], ["S", "4c", 0.2577, 0.25, 0.4143], ["S", "8d", 0.233, 0.5846, 0.4116]]}}, "values": {"volume_Å3_per_atom": 18.82, "density_g_per_cm3": 3.99, "formation_energy_eV_per_atom": -0.407, "band_gap_eV": 0.4, "least_direct_gap_eV": 0.4, "magnetic_order": "antiferromagnetic", "net_spin_moment_μB_per_formula_unit": 0.0, "largest_atomic_spin_moment_μB": 2.99}, "measured": ["Measured at an unlisted temperature: a = 6.220 Å, b = 11.100 Å and c = 6.460 Å (McCammon et al., American Mineralogist 77, 937, 1992; COD 9001495). The relaxed volume is 1.2% larger. In the measured cell, the relaxed fractional coordinates put every atom within 0.04 Å of its measured place."], "notes_on_the_results": {"notes": ["Relaxed CuFe₂S₃: space group Pnma, 24 atoms in the primitive cell, 18.82 Å³ per atom, 3.99 g/cm³", "Neighbours: Cu has 4 S (2 at 2.31 and 2 at 2.36 Å) [CuS₄ tetrahedron, angles 103 to 114°]. Fe has 4 S (2 at 2.26, 1 at 2.28 and 1 at 2.30 Å) and 1 Fe at 2.74 Å [FeS₄ tetrahedron]. S1 has 2 Fe at 2.26 Å and 2 Cu at 2.31 Å. S2 has 3 Fe (1 at 2.26, 1 at 2.28 and 1 at 2.30 Å) and 1 Cu at 2.36 Å. The shortest Cu–Fe distance is 3.71 Å and Cu–Cu 3.83 Å.", "Formation energy: −0.407 eV per atom, from fcc Cu (space group Fm-3m), ferromagnetic bcc Fe (space group Im-3m) and orthorhombic S₈ (space group Fddd).", "Magnetism: antiferromagnetic, with no net moment. Spins are parallel out to 2.74 Å, and opposed in all of the Fe–Fe pairs at 3.66 Å and in all at 3.82 Å. The moments within atomic spheres, whose radii are about 0.4 of each atom's shortest bond and so grow with it, are Fe ±2.99, S2 ±0.04 μB.", "This is the lowest state found from 32 collinear starts. On the structure relaxed from parallel spins, rougher runs with fewer k-points give the states these energies in meV per Fe, by the share of Fe–Fe pairs that are opposed: this order (none at 2.70 Å, all at 3.68 Å and all at 3.79 Å), −384; 1/4 at 2.70 Å, 3/4 at 3.68 Å and 3/4 at 3.79 Å, −291; none at 2.70 Å, none at 3.68 Å and all at 3.79 Å, −289; half at 2.70 Å, half at 3.68 Å and half at 3.79 Å, −275; all at 2.70 Å, all at 3.68 Å and none at 3.79 Å, −248; parallel, 0. With each relaxed and with the full k-points, this state lies 411 meV per Fe below parallel spins. The list leaves out further states, from −258 up. In the list, the states at −291, −275, −248 and 0 are metals.", "Band gap (BEEF-vdW): 0.40 eV, direct, at the zone-boundary point k = (0, 0.5, 0.5). Here k is in the reciprocal axes of the conventional cell."]}, "run_times": {"this_calculation": ["VASP, BEEF-vdW single point, 36 runs: from 2.5 min (24 atoms, 75 k-points, light settings) to 39 min (48 atoms, 32 k-points, spin-polarised, light settings) on 32 vCPUs, summing to 8.1 h.", "The learned potential PET-OMat, finite-difference Hessian to precondition DFT's relaxation, 3 runs (24 atoms): 10 to 11 s each on 4 vCPUs (AMD EPYC), summing to 32 s.", "VASP, BEEF-vdW relaxation, 3 runs (24 atoms, spin-polarised): from 12 min (24 k-points, 4 steps) to 74 min (48 k-points, 8 steps) on 32 vCPUs (AMD EPYC), summing to 1.8 h.", "VASP, BEEF-vdW single point with band energies (24 atoms, 48 k-points, bands at 191 k-points, spin-polarised): 47 min on 32 vCPUs (AMD EPYC).", "Together these used 341 vCPU-hours."]}}